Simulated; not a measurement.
{"formula": "CeYC2Br2", "space_group": "Cm", "property": "plasma frequency and Fermi velocity", "method": {"name": "r²SCAN+rVV10", "program": "The DFT code and BoltzTraP2 26.3.1", "known_error": "In our tests on 28 metals, its plasma frequencies missed the measured ones by 13% in the median and were mostly too high, most of all in the magnets Fe and FeSn, at 1.7 and 2.6 times the measured."}, "notes": ["BoltzTraP2 interpolated the bands from 3322 irreducible k-points. The sums over the Fermi surface are at 300 K, without spin–orbit coupling. The plasma frequency is Drude's, unscreened. All electrons are taken to have one mean free path λ, which isn't calculated. Correlations that make electrons heavier are left out.", "These are the figures of the magnetic order that is given, and can change much with that order.", "Where Ce's 4f states lie at the Fermi level, their correlation can make the real velocity and plasma frequency far lower.", "The remaining notes are on the crystal's structure and ground state.", "r²SCAN leaves the 4f electron of trivalent Ce at the Fermi level, which can make an insulator a metal. A partly filled 4f shell has several states in r²SCAN, and a calculation can end in one that is up to 0.1 eV per atom above the lowest.", "Without a U, r²SCAN+rVV10 can turn an insulating oxide or halide with moments into a metal.", "r²SCAN+rVV10 can give a metal moments that are too large, or that the real one lacks, and can choose the wrong order."], "caution": "The crystal's structure or ground state is in some doubt; see the notes after the results.", "values": {"plasma_frequency_eV": 2.51, "rms_fermi_velocity_1e5_m_per_s": 3.77, "resistivity_times_mean_free_path_1e-16_ohm_m2": 36.7, "lowest_plasma_frequency_eV": 0.3, "highest_plasma_frequency_eV": 3.42, "resistivity_times_mean_free_path_along_best_axis_1e-16_ohm_m2": 21.6, "resistivity_times_mean_free_path_along_worst_axis_1e-16_ohm_m2": null, "spin_polarisation_of_current_percent": -72}, "structure": {"cell": {"a": 7.148, "b": 3.834, "c": 9.932, "beta": 94.25}, "sites": [["Ce", "2a", 0, 0, 0], ["Y", "2a", 0.2915, 0, 0.2982], ["C", "2a", 0.5721, 0, 0.1926], ["C", "2a", 0.7221, 0, 0.1212], ["Br", "2a", 0.313, 0, 0.8016], ["Br", "2a", 0.9676, 0, 0.4845]], "relaxed_in": "r²SCAN+rVV10", "starting_structure": "a calculated one from the Open Quantum Materials Database"}, "ground_state": {"method": "r²SCAN+rVV10", "program": "dft", "energy_above_hull_meV_per_atom": 14, "magnetic_order": "ferromagnetic", "kind_of_order_is_decided_in_this_method": false}, "notes_on_the_results": {"notes": ["The plasma frequency is 3.42 eV along a, 2.67 along b and 0.30 normal to the ab plane, with a root mean square of 2.51.", "The resistivity times λ is 21.6 × 10⁻¹⁶ Ω m² along a, 29.0 along b and 1300 normal to the ab plane, with a harmonic mean of 36.7. A product of over 999 isn't given as a value, since it is only rough, and the k-mesh's noise can make it far too low.", "The mean plasma frequency is 0.94 eV for the majority spin and 2.33 eV for the minority spin, which add in squares. In these sums the two spins have 0.22 and 0.17 states per eV and atom, with root-mean-square velocities of 1.86 and 5.34 × 10⁵ m/s. With one relaxation time, the current's spin polarisation is 72%, in favour of the minority spin.", "The remaining notes are on the crystal's structure and ground state.", "The crystal's relaxation moved far from the starting structure.", "The magnetic order is undecided, since the lowest states are too close to rank with confidence."]}, "run_times": {"this_property": ["r²SCAN+rVV10 single point with band energies, 9 runs (6 atoms, 960 k-points, spin-polarised): from 30 s (bands at 320 k-points) to 92 s (bands at 1,108 k-points) on 16 vCPUs, summing to 9.0 min.", "BoltzTraP2, band interpolation and Boltzmann transport, 3 runs (6 atoms, 7 bands): from 8 s (164 irreducible k-points) to 12 s (1,093 irreducible k-points) on 4 vCPUs (AMD EPYC), summing to 28 s.", "BoltzTraP2, band interpolation and Boltzmann transport (6 atoms, 7 bands, 3,322 irreducible k-points): 26 s on 32 vCPUs (AMD EPYC).", "Together these used 2.7 vCPU-hours."]}}